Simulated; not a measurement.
{"formula": "YIn3S6", "space_group": "P2_1/m", "property": "point defect", "of": {"defect": "S vacancy", "site": ["S", "2e", 0.1049, 0.25, 0.4515]}, "method": {"name": "r²SCAN supercell at one k-point, searched from several starting structures in PBEsol, corrected for its size, and set against HSE06's band edges", "program": "VASP 6.6.1, with our DFT code for the band edges and the permittivity, and pydefect 0.10.1 for the correction", "known_error": "Seven anion vacancies' levels were 0.6 eV from measured ones on average; formation energies were 0.5 eV off for Schottky and Frenkel pairs, nearly all in halides, and a like calculation of neutral oxygen vacancies was 0.8 eV off."}, "notes": ["Charges from +2 to 0 were calculated, in a supercell of 60 atoms whose images lie 10.8 Å apart. There, at one mean-value k-point, away from Γ, VASP relaxed ten defect structures with PBEsol, and then, with r²SCAN, the best at each charge that the defect held. A relaxation stops, often at its first step in the second functional, once it is predicted to gain under 4 meV more in the first or 8 meV in the second, and that gain is counted. One that runs out of steps may have up to 50 meV left. The size correction (after Kumagai and Oba) uses a static permittivity of 17 to 22 by axis. Of three sites it is on the one that is lowest at a charge of +2, by 0.06 and 0.34 eV in PBEsol. Its other charges were started only there, and on another site its levels may differ. Of the six sites that S has, only three were calculated.", "Only the nearest neighbours are listed, so longer bonds may be left out.", "The remaining notes are on the crystal's structure and ground state.", "The gap in r²SCAN is typically 20 to 30% too narrow, by our tests."], "caution": "Some of these results are doubtful; see the notes after them.", "values": {"host_band_gap_eV": 1.98, "stable_charges": [2, 0], "further_charges_may_be_stable": true, "transition_levels": [{"charges": "+2/0", "above_valence_band_eV": 1.24, "below_conduction_band_eV": 0.74}], "formation_energy_with_fermi_level_at_valence_band_top_eV": {"+2": -1.57, "0": 0.9}, "formation_energy_with_fermi_level_in_mid_gap_eV": 0.41, "growth_for_these_energies": {"favours_the_defect": "most", "chemical_potentials_from_elements_at_0_K_eV": {"S": -1.03}, "in_equilibrium_with": ["the phases into which the crystal would decompose, in its place", "solid In₂S₃ from the Materials Project", "solid InS from the Materials Project"]}, "opposite_growth": {"chemical_potentials_from_elements_at_0_K_eV": {"S": 0.0}, "in_equilibrium_with": ["the phases into which the crystal would decompose, in its place", "elemental S"], "adds_to_formation_energy_eV": 1.03}}, "structure": {"cell": {"a": 10.85, "b": 3.852, "c": 11.221, "beta": 111.95}, "sites": [["Y", "2e", 0.2019, 0.25, 0.051], ["In", "2e", 0.334, 0.25, 0.4387], ["In", "2e", 0.5962, 0.25, 0.1692], ["In", "2e", 0.9824, 0.25, 0.7048], ["S", "2e", 0.1049, 0.25, 0.4515], ["S", "2e", 0.2396, 0.25, 0.7976], ["S", "2e", 0.5616, 0.25, 0.3961], ["S", "2e", 0.5895, 0.25, 0.9283], ["S", "2e", 0.7606, 0.25, 0.7449], ["S", "2e", 0.9631, 0.25, 0.101]], "relaxed_in": "r²SCAN", "starting_structure": "a calculated one from the Alexandria database"}, "ground_state": {"method": "r²SCAN", "program": "our DFT code", "energy_above_hull_meV_per_atom": 34, "magnetic_order": "none"}, "notes_on_the_results": {"notes": ["Aligned by the mean electrostatic potential, HSE06's valence-band top lies 0.37 eV below r²SCAN's, and its conduction-band bottom 0.04 eV above r²SCAN's, whose gap is 1.57 eV with the supercell's settings. Unless it is said below, a deep level stays put while those edges move, so its depth changes by that edge's shift.", "The level (+2/0) takes more than one electron at once (negative U), and there the charge +1 lies 0.22 eV higher with its electron self-trapped (and its self-interaction taken out).", "At a charge of +2, its 3 nearest In (at first 2.54 Å away) move about 0.35 Å outwards. At a charge of 0, one In atom nearby moves 1.4 Å towards the site, and then has 3 S at 2.73 Å and 1 In at 3.32 Å.", "These energies put the crystal 34 meV per atom above its competing phases of other formulas, so it is taken as level with them, which narrows the chemical potentials' range or fixes them.", "The following capture's numbers are only for information, and aren't settled, since one of its two states is never stable. At a charge of +1 the defect can capture a hole from the valence-band top, which frees 1.46 eV. The atoms then move, by 5.4 amu^½ Å in mass-weighted distance, and give 0.86 eV to phonons, so the emission peaks at 0.60 eV. Of that relaxation, 0.15 eV is the correction for the cell's size, mostly for the ions' polarisation beyond it. The motion and its forces are only those within the cell. By the forces that set off that motion, the phonons' mean energy is 23 meV, and so the Huang–Rhys factor is 37. That makes the band 0.33 eV wide at half its height in the cold, and 0.51 eV at 300 K. The two states' parabolas cross 0.11 eV up, which is the classical barrier to capture without light. Any error in HSE06's gap passes into these energies. This capture is at the level (+2/+1), 1.46 eV above the valence-band top and 0.52 eV below the conduction-band bottom. That isn't among the levels above, since the state at a charge of +1 misses being stable by 0.22 eV where it comes nearest. In that state the electron traps itself. 40% of its orbital is on one In, with 37% in all on four S nearby. The In's 5 bonds to S, of 2.51 to 2.62 Å, lengthen by between 0.07 and 0.24 Å. The In moves 0.43 Å relative to those neighbours.", "No run was made at a negative charge, since the search stops where PBEsol shows no level of the defect's own for more electrons, so such a state isn't ruled out.", "With the Fermi level at the valence-band top, the formation energy is −0.11 eV at a charge of +1. By these runs that charge is never stable.", "With the Fermi level less than 0.78 eV above the valence-band top its energy is below zero, so it would form until it had pushed the Fermi level back."]}, "run_times": {"this_property": ["Our DFT code, r²SCAN single point (20 atoms, 24 k-points): 14 s on 4 vCPUs (Intel Xeon 6975P-C).", "Our DFT code, HSE06 single point with band energies (20 atoms, 30 k-points, bands at 3 k-points): 3.9 min on 16 vCPUs (AMD EPYC).", "Our DFT code, r²SCAN single point with band energies (20 atoms, 48 k-points, bands at 4 k-points): 21 s on 4 vCPUs (Intel Xeon).", "Our DFT code, r²SCAN DFPT Γ-point phonons, permittivity and Born charges with their ground state (20 atoms, 40 k-points, further k-points of its own for the field's response): 5.2 min on 4 vCPUs (AMD EPYC).", "pydefect, finite-size charge corrections, 15 runs: 2 to 3 s each on 4 vCPUs, summing to 36 s.", "Its runs, timed or not, include those on the perfect crystal, and any on an element, but not those behind its hull of competing phases."]}}